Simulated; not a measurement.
{"formula": "Na2LaAtO6", "space_group": "R-3", "property": "spin–orbit splittings at the band edges", "method": {"name": "r²SCAN with spin–orbit coupling", "program": "dft", "known_error": "In our tests on 11 semiconductors with no atom heavier than tellurium, r²SCAN's split-off energies were typically 5% under the measured ones (in Carrier and Wei, arXiv:cond-mat/0403409), while its gaps are usually too narrow, and its spin splittings have had only one test against measurement (Sakano et al., arXiv:1205.3005)."}, "notes": ["The bands, and so the gap, were made self-consistent with spin–orbit coupling, with no atom moved.", "The crystal has an inversion, which with time reversal keeps every level twofold, so no band's spins are split.", "Coordinates of k are in the reciprocal axes of the conventional cell.", "The remaining notes are on the crystal's structure and ground state.", "Nearly all the compounds of At from which the hull is built are copies of like elements' compounds, so a missing competing phase is likelier than usual.", "Spin–orbit coupling, left out unless a result names it, is strong in At. In our r²SCAN tests it raised four astatides' formation energies by 0.2 eV per At atom, lowered KAtF₄'s by as much, and narrowed the astatides' gaps by up to 0.9 eV.", "The gap in r²SCAN is typically 20 to 30% too narrow, by our tests."], "structure": {"cell": {"a": 5.927, "c": 14.502}, "sites": [["Na", "6c", 0, 0, 0.2716], ["La", "3a", 0, 0, 0], ["At", "3b", 0, 0, 0.5], ["O", "18f", 0.0377, 0.2895, 0.5806]], "relaxed_in": "r²SCAN", "starting_structure": "a guess, made by putting other elements into another crystal's structure, with its cell estimated from like compounds, by learned potentials and a fit to DFT's volumes"}, "values": {"r²SCAN_gap_without_the_coupling_eV": 1.71, "r²SCAN_gap_with_the_coupling_eV": 1.74, "valence_top_at": "zone-boundary point k = (0.5, 0, 0.5)", "conduction_bottom_at": "zone-boundary point k = (0, 0.5, 1)", "valence_spin_splitting_meV": 0, "valence_spin_splitting_coefficient_α_eV_Å": 0, "conduction_spin_splitting_meV": 0, "conduction_spin_splitting_coefficient_α_eV_Å": 0}, "ground_state": {"method": "r²SCAN", "program": "dft", "energy_above_hull_meV_per_atom": 50, "magnetic_order": "none"}, "notes_on_the_results": {"notes": ["Without the coupling, the valence edge at the zone-boundary point k = (0.5, 0, 0.5) has three levels within 262 meV. With it, the second pair of levels there lies 94 meV lower than the first, and the third 272 meV lower. The closest fit to one threefold level has a split-off energy of 64 meV. That doesn't count as a value, since unrelated levels can fit an energy so far under their spread by chance.", "Without the coupling, the conduction edge isn't a threefold level that lies clear of the other bands, so it gets no split-off energy."]}, "run_times": {"this_property": ["r²SCAN+SOC single point with band energies (10 atoms, 4×4×4 k-mesh, with a search for the band edges over many further k-points): 98 s on 16 vCPUs (Intel Xeon)."]}}